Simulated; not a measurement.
{"formula": "YSb", "space_group": "Fm-3m", "property": "electron–phonon coupling and superconductivity", "method": {"name": "Harmonic phonons and their coupling to the electrons by linear response in PBEsol, with spin–orbit coupling, and then the isotropic Eliashberg equations, with an assumed μ* of 0.13, the conventional value (arXiv:cond-mat/9604124), which we take at the phonons' root mean square energy", "program": "dft", "known_error": "In our tests on 11 heavy superconductors it gave 0.4 to 3.4 times the measured transition temperatures, and typically 0.8 times."}, "notes": ["The mesh of phonons stands for a supercell 13 Å wide. The electrons' smearing of 0.4 eV, with which the phonons were calculated, can hide a weak charge-density wave. For the sums over the Fermi surface, the phonons and their coupling were interpolated onto a much denser mesh.", "A transition temperature of zero means that none was found down to 0.1 K.", "It's in PBEsol since the DFT code's linear response in r²SCAN doesn't take spin–orbit coupling."], "caution": "Some of these results are doubtful; see the notes after them.", "values": {"electron_phonon_coupling_lambda": 0.11, "lambda_by_the_element_that_moves": {"Y": 0.06, "Sb": 0.05}, "three_lowest_branches_share_of_lambda_percent": 34, "most_strongly_coupled_share_of_the_zone_that_gives_half_of_lambda_percent": 11, "superconducting_temperature_K": 0.0, "superconducting_temperature_at_other_mu_star_K": {"0.10": 0, "0.16": 0}, "superconducting_temperature_anisotropic_K": 0.0, "sommerfeld_coefficient_with_phonon_enhancement_mJ_per_K2_per_mol_of_formula_units": 0.79, "states_of_both_spins_at_fermi_level_per_eV_per_atom": 0.15, "plasma_energy_eV": 2.7, "root_mean_square_fermi_speed_1e6_m_per_s": 0.72, "coupling_weighted_logarithmic_mean_phonon_energy_meV": 15, "coupling_weighted_root_mean_square_phonon_energy_meV": 18, "lambda_times_mean_square_phonon_energy_meV2": 35, "phonon_energy_below_which_half_of_lambda_lies_meV": 20, "highest_phonon_energy_meV": 23}, "structure": {"cell": {"a": 6.183}, "sites": [["Y", "4a", 0, 0, 0], ["Sb", "4b", 0.5, 0.5, 0.5]], "relaxed_in": "r²SCAN+rVV10", "starting_structure": "a measured one from the Crystallography Open Database"}, "ground_state": {"method": "r²SCAN+rVV10", "program": "dft", "energy_above_hull_meV_per_atom": 0, "magnetic_order": "none"}, "notes_on_the_results": {"notes": ["The values aren't for the structure given, but for the one to which it relaxes again in PBEsol without dispersion forces or spin–orbit coupling, where its volume is 3.2% smaller.", "With an eighth of the points on the mesh for the Fermi surface, λ comes out 4% lower. The full mesh's density of states is within 3% of the converged one. The phonons' own mesh wasn't refined. The phonons were calculated directly at none of the wavevectors that would double the primitive cell, so an instability there could be missed."]}, "run_times": {"this_property": ["PBEsol single point (2 atoms, 6×6×6 k-mesh): 4 s on 4 vCPUs (AMD EPYC).", "PBEsol relaxation, 2 runs (2 atoms): 7 s (12×12×12 k-mesh, 4 steps) and 10 s (15×15×15 k-mesh, 3 steps) on 4 vCPUs (AMD EPYC).", "PBEsol+SOC DFPT electron–phonon coupling with its ground state, Boltzmann resistivity and Eliashberg equations (2 atoms, 9×9×9 k-mesh, 3×3×3 q-mesh, 22×22×22 fine k- and q-mesh): 7.0 min on 16 vCPUs (AMD EPYC).", "Together these used 1.9 vCPU-hours."]}}